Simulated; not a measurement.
{"title": "Diffusion of Ru through NbAl₃, by Al vacancies", "series": ["Guests in NbAl₃, on the Al site", "Ru in intermetallic compounds, on a host atom's site"], "method": "Plane-wave PAW DFT in our DFT code, in a neutral periodic cell of the ideal crystal, of fixed size, at 0 K, with no zero-point energy or spin–orbit coupling. The learned potential PET-OMat-S 1.0 proposed starting structures, and gives none of the values. r²SCAN relaxed them with quicker settings: a 2×2×2 k-mesh, a smearing of 0.2 eV, coarser grids, larger cores for a host's late metals, and plane waves that fade out around 390 eV. r²SCAN's energies are single points at those structures, on a 6×6×5 mesh (interpolated from a coarser one) with that cutoff at 450 eV and a search for lower electronic and magnetic states, and are extrapolated from a smearing of 0.1 eV to none. PBEsol, RPBE and optB86b-vdW gave single points on the coarse mesh, with spin only where r²SCAN has moments and with those structures stretched to each one's own lattice, and take r²SCAN's correction for the mesh.", "search": "The potential found 23 forms and tried 94 paths between them. r²SCAN then made 17 relaxations, screened the saddles that could matter by single points, and made 9 climbing-image elastic bands, from bent starts. No saddle's vibrations were calculated. The search allows one vacancy, within 5.2 Å of the guest, and at most one host atom on a wrong site, so it leaves out clusters of vacancies. This is diffusion through the perfect lattice, while in a real film grain boundaries are often much faster.", "definitions": "The migration barrier is the highest saddle of the lowest path found on which the guest can travel without end, over the defect's lowest form. The pair has to travel as a whole, so the vacancy must also get round the guest, or leave it and come back. A binding energy is positive where the two attract. The activation energies are the highest saddle over the lone guest on its site, with and without the cost of making the vacancy, and hold at low temperature while few guests are paired. But where a vacancy costs less than the binding energy, most guests on these sites are paired in equilibrium, so the one with equilibrium vacancies counts from the pair, and equals the migration barrier. Clusters aren't allowed for. A guest that prefers another sort of site has to pay that difference too. A removed host atom goes to a reservoir at either of two limits. Each is where the host meets that pure element (body-centred cubic Nb; face-centred cubic Al) or, if that comes first, where the other element's vacancies cost nothing. Each method has its own limits, which are named as in r²SCAN. These are outer bounds, which ignore antisites, the host's other compounds and any that the guest would form. A relaxation volume is by how much the defect would swell the crystal at a fixed shape (which the bulk modulus also assumes), and directions are on the conventional cell's three axes.", "known_errors": "Against measurements, the main method's activation energies with equilibrium vacancies, taken at a pure element's chemical potential or midway between the two and not at these records' narrower limits, were 51% off on average (2.25 eV, and at worst 101% too high, for Mo in MoSi₂) for 10 cases in TiC, ZrC, NbC, NiAl, MoSi₂, TiSi₂, CoSi₂ and TiN, and 9 were too high. That misses our mark for the values. The other functionals erred alike. The cell's size and the search's limits explain a part. The rest, which wasn't tested, is probably that real samples are off stoichiometry, and diffuse by clusters of defects or along boundaries. So diffusion in a real film may be many decades faster. The barrier wasn't checked apart from the other terms. In tests, a final mesh 1.6 times as dense moved 9 barriers by 0.01 eV on average (0.4% of their size, and 0.03 eV at most), and 21 vacancies' formation energies by 0.03 eV on average (1.4% of their size, and 0.13 eV at most). Cells of twice the size moved 14 barriers by 0.09 eV on average (3.0% of their size, and 0.39 eV at most), and 12 vacancies' formation energies by 0.07 eV on average (2.3% of their size, and 0.29 eV at most). VASP in our DFT code's place moved 7 barriers by 0.01 eV on average (0.3% of their size, and 0.02 eV at most), and 4 vacancies' formation energies by 0.01 eV on average (0.3% of their size, and 0.02 eV at most). The search can miss a lower path or form. Of 53 routes that a test searched again, twice as hard and with other potentials, 4 ended with a saddle or a resting form over 0.1 eV lower, and 2 with one that much higher, by up to 23% of the barrier. Binding energies are less sure in proportion. The denser mesh moved 7 of them by 0.03 eV on average (9% of their size, and 0.06 eV at most), and the larger cells moved 10 by 0.04 eV (10%, and 0.14 eV at most).", "doubts": ["Some of these results are doubtful; see the notes after them."], "host": {"name": "NbAl₃", "structure": "TiAl₃ type", "space_group": "I4/mmm (139)", "r²SCAN lattice constants, Å": [3.835, 3.835, 8.579], "r²SCAN bulk modulus, GPa": 136, "supercell": "108 sites, at least 11.5 Å from their images", "formation energy, eV per atom": {"r²SCAN": -0.48, "PBEsol": -0.42, "RPBE": -0.42, "optB86b-vdW": -0.42}, "r²SCAN mean Bader charges, e": {"Nb": -0.58, "Al": 0.19}, "r²SCAN chemical potentials, in eV from the pure elements'": {"Nb-rich": {"Nb": 0.0, "Al": -0.64}, "Al-rich": {"Nb": -1.93, "Al": 0.0}}}, "values": {"vacancy's formation energy, eV": {"against pure Al": {"r²SCAN": 2.42, "PBEsol": 2.29, "RPBE": 2.06, "optB86b-vdW": 2.18}, "Nb-rich": {"r²SCAN": 1.78, "PBEsol": 1.73, "RPBE": 1.5, "optB86b-vdW": 1.62}, "Al-rich": {"r²SCAN": 2.42, "PBEsol": 2.29, "RPBE": 2.06, "optB86b-vdW": 2.18}}, "activation energy with equilibrium vacancies, eV": {"Nb-rich": {"r²SCAN": 2.87, "PBEsol": 2.88, "RPBE": 2.64, "optB86b-vdW": 2.72}, "Al-rich": {"r²SCAN": 3.51, "PBEsol": 3.45, "RPBE": 3.19, "optB86b-vdW": 3.28}}, "binding energy of the lowest pair, eV": {"r²SCAN": 0.04, "PBEsol": -0.1, "optB86b-vdW": -0.09}, "activation energy at a fixed concentration of vacancies, eV": {"r²SCAN": 1.09, "PBEsol": 1.15, "RPBE": 1.14, "optB86b-vdW": 1.1}, "the path's highest hop that moves the guest": {"in which": "the guest moves 2.65 Å", "its top over the lowest pair, eV": {"r²SCAN": 1.12, "PBEsol": 1.05, "RPBE": 0.97, "optB86b-vdW": 1.01}}, "directions": "That barrier is for travel within the (0 0 1) plane or any equivalent. A vacancy that goes further than 5.2 Å from the guest wasn't tried, and might open more directions at that barrier.", "migration barrier in all three dimensions (an upper bound), eV": {"r²SCAN": 1.75, "PBEsol": 1.64, "RPBE": 1.47, "optB86b-vdW": 1.54}}, "the lowest form, in r²SCAN": {"form": "The guest is on a site of Nb, 0.24 Å from its centre. Empty or shared site: Al (3.0 Å from the guest). An atom of Nb (2.7 Å from the guest) stands on a site of Al.", "guest's nearest atoms' distances, Å": {"Al": [2.53, 2.54, 2.68, 2.68, 2.75, 2.78, 2.8, 2.94, 2.97, 3.01], "Nb": [2.72]}, "guest's Bader charge, e": -2.82, "guest's Bader volume, Å³": 28.6, "guest's moment, μB": 0.4, "relaxation volume, Å³": -4.6, "atoms around the guest (x y z from it, Å)": "Al 1.66 1.90 -0.15; Al 1.66 -1.92 -0.12; Al 1.74 0.00 2.03; Al -2.01 1.76 -0.14; Nb -2.03 -1.80 -0.13; Al 1.60 0.12 -2.23; Al -0.17 1.90 2.02; Al -0.16 -1.93 2.02; Al -2.12 0.01 2.03; Al -0.15 -1.94 -2.25; Al -1.98 0.12 -2.26"}, "the highest saddle, in r²SCAN": {"on a hop in which": "the guest moves 2.65 Å", "guest's nearest atoms' distances, Å": {"Al": [2.57, 2.57, 2.87, 2.87, 2.87, 2.87], "Nb": [2.65, 2.65]}, "guest's Bader charge, e": -1.64, "guest's Bader volume, Å³": 25.5, "guest's moment, μB": 0.0, "relaxation volume, Å³": -4.8, "atoms around the guest (x y z from it, Å)": "Al -0.94 0.94 2.19; Al 0.94 -0.94 -2.19; Nb -1.00 0.99 -2.24; Nb 1.00 -1.00 2.24; Al -0.85 2.74 0.01; Al -2.74 0.85 0.01; Al 2.74 -0.86 -0.01; Al 0.85 -2.74 -0.01"}, "path": {"about": "Energies here are r²SCAN's with the quicker settings, over form A, which is the lowest with the final ones. These hops can be repeated without end, and each round advances the guest by 1.92 Å along [0 1 0] on average.", "forms": {"A": {"energy, eV": 0.0, "form": "The guest is on a site of Nb, 0.24 Å from its centre. Empty or shared site: Al (3.0 Å from the guest). An atom of Nb (2.7 Å from the guest) stands on a site of Al."}, "B": {"energy, eV": 0.01, "form": "The guest is on a site of Al, 0.26 Å from its centre. Empty site: Al (2.7 Å from the guest)."}, "C": {"energy, eV": 0.63, "form": "The guest is on a site of Al, 0.03 Å from its centre. Empty site: Al (2.7 Å from the guest)."}}, "hops": [{"from": "B", "to": "C", "in which": "an atom of Al moves 2.57 Å", "top, eV": 1.06}, {"from": "C", "to": "C", "in which": "the guest moves 2.65 Å", "top, eV": 1.1}, {"from": "C", "to": "B", "in which": "an atom of Al moves 2.57 Å", "top, eV": 1.06}]}, "notes_on_the_results": {"doubts": ["The host's atoms are arranged otherwise in the lowest pair than round the lone vacancy. The other methods take r²SCAN's choice for each, which may itself make their binding energies differ."]}, "run_times": ["r²SCAN relaxation of the perfect supercell, in our DFT code (108 atoms): 38 s on 16 vCPUs (AMD EPYC).", "r²SCAN single points at the full cutoff, on the fine mesh with a search for lower electronic states, and on the coarse mesh, in our DFT code, 8 runs (107 to 108 atoms): 27 to 41 s each on one H100.", "single points in PBEsol, RPBE, optB86b-vdW, in our DFT code, 4 runs (107 to 108 atoms): 12 to 38 s each on one H100.", "relaxations of a reference crystal or molecule in each functional, in our DFT code, 8 runs (1 to 4 atoms): 4 to 59 s each on 8 vCPUs (AMD EPYC, AMD EPYC 9755).", "a search for forms and paths with the learned potential PET-OMat-S 1.0, which only proposes structures (107 atoms): 598 s on 8 vCPUs (AMD EPYC).", "a stretch of the search for the lowest path, which is many r²SCAN relaxations and elastic bands, in our DFT code (107 atoms): 431 s on one H100.", "a search for single sites' forms with the learned potential PET-OMat-S 1.0, which only proposes structures, 2 runs (107 to 108 atoms): 78 to 276 s each on 4 vCPUs (AMD EPYC).", "r²SCAN relaxations of one site, in our DFT code, 2 runs (107 to 108 atoms): 128 to 426 s each on 8 vCPUs (AMD EPYC, AMD EPYC 9755)."]}